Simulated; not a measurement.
{"formula": "ZnGaAlTe4", "space_group": "I-4", "property": "phonon spectrum", "method": {"name": "harmonic phonons by finite displacements in r²SCAN+rVV10", "program": "The DFT code for the forces and phonopy 4.13 for the interpolation, with our own scripts for the force constants and sums", "known_error": "In our tests of r²SCAN on insulators without moments, the highest optical frequency at Γ, without any longitudinal shift, was typically 1.3% from the measured one (91 crystals) and the entropy at 298 K 1.2% (62), with nine in ten within about 6 and 4%, but one soft polar mode was 30% too low."}, "notes": ["The force constants are from frozen waves at 4 distinct wavevectors, on a superlattice that is at least 11 Å across.", "The LO–TO splitting is from Born charges and ε∞ found by perturbation theory with r²SCAN.", "The optical frequencies at Γ are without the shift of the longitudinal modes.", "The sums over the modes are given whether or not the crystal survives to each temperature, and leave out anharmonicity and thermal expansion.", "An instability between the calculated wavevectors could be missed, as could a weak one to a uniform strain.", "The Debye temperature is that of a Debye spectrum with the same mean frequency, and can lie far from the usual one, which rests on the sound waves.", "The dispersion's lines are in the reciprocal axes of the conventional cell, and run from Γ up to the wave that doubles the primitive cell. A point with * is interpolated, which is least sure for the lowest branches, and can make a real mode imaginary. At ζ = 0 the longitudinal modes have their shift for that direction.", "Wavevectors q are in the reciprocal axes of the conventional cell.", "The values leave out spin–orbit coupling.", "The remaining notes are on the crystal's structure and ground state.", "The gap in r²SCAN+rVV10 is typically 20 to 30% too narrow, by our tests.", "With spin–orbit coupling a gap in r²SCAN+rVV10 is usually too narrow, so it needn't be nearer the real one than the gap without."], "values": {"has_imaginary_modes": false, "highest_frequency_cm-1": 330, "optical_frequencies_at_gamma_cm-1": [63, 63, 75, 83, 83, 103, 107, 132, 147, 165, 165, 182, 197, 197, 213, 284, 317, 317], "highest_longitudinal_frequency_at_gamma_cm-1": 327, "frequencies_at_zone_boundary_cm-1": {"q = (1/2, 1/2, 0)": [37, 42, 49, 52, 55, 59, 73, 82, 106, 122, 140, 141, 165, 167, 182, 198, 204, 214, 285, 320, 330], "q = (1/2, 0, 1/2)": [44, 55, 57, 64, 68, 73, 75, 85, 97, 111, 120, 137, 171, 171, 172, 202, 203, 208, 278, 323, 327], "q = (0, 0, 1)": [50, 50, 57, 57, 57, 67, 67, 71, 85, 112, 135, 145, 165, 165, 179, 199, 199, 226, 298, 328, 328]}, "dispersion_cm-1": {"(ζ, 0, 0)": {"ζ = 0": [0, 0, 0, 63, 64, 75, 83, 83, 103, 107, 132, 147, 165, 170, 183, 197, 207, 213, 284, 317, 327], "ζ = 1/4*": [30, 33, 42, 62, 67, 71, 80, 82, 101, 107, 129, 143, 167, 171, 178, 199, 207, 209, 280, 319, 327], "ζ = 1/2*": [48, 52, 54, 60, 72, 75, 78, 83, 95, 110, 122, 136, 171, 172, 173, 202, 204, 207, 279, 323, 327], "ζ = 3/4*": [50, 54, 58, 60, 62, 70, 74, 76, 89, 113, 131, 136, 167, 170, 176, 200, 202, 217, 289, 326, 328], "ζ = 1": [50, 50, 57, 57, 57, 67, 67, 71, 85, 112, 135, 145, 165, 165, 179, 199, 199, 226, 298, 328, 328]}, "(ζ, ζ, 0)": {"ζ = 0": [0, 0, 0, 63, 64, 75, 83, 83, 103, 107, 132, 147, 165, 170, 183, 197, 207, 213, 284, 317, 327], "ζ = 1/8*": [17, 24, 34, 63, 66, 71, 81, 82, 102, 108, 131, 146, 165, 171, 181, 197, 207, 211, 282, 318, 326], "ζ = 1/4*": [32, 46, 56, 59, 62, 66, 74, 81, 100, 111, 132, 142, 166, 174, 177, 199, 207, 209, 280, 322, 324], "ζ = 3/8*": [40, 47, 53, 56, 58, 62, 67, 83, 103, 118, 138, 141, 166, 170, 180, 199, 204, 212, 283, 321, 328], "ζ = 1/2": [37, 42, 49, 52, 55, 59, 73, 82, 106, 122, 140, 141, 165, 167, 182, 198, 204, 214, 285, 320, 330]}, "(0, 0, ζ)": {"ζ = 0": [0, 0, 0, 63, 63, 75, 83, 83, 104, 107, 132, 147, 165, 165, 186, 197, 197, 226, 298, 317, 317], "ζ = 1/4*": [16, 16, 24, 63, 63, 73, 80, 80, 99, 111, 134, 146, 165, 165, 185, 197, 197, 226, 298, 318, 318], "ζ = 1/2*": [31, 31, 46, 63, 63, 66, 75, 75, 92, 114, 138, 141, 165, 165, 183, 198, 198, 226, 298, 322, 322], "ζ = 3/4*": [43, 43, 59, 61, 61, 65, 69, 69, 87, 113, 137, 143, 165, 165, 180, 199, 199, 226, 298, 326, 326], "ζ = 1": [50, 50, 57, 57, 57, 67, 67, 71, 85, 112, 135, 145, 165, 165, 179, 199, 199, 226, 298, 328, 328]}}, "density_of_states": {"bin_width_cm-1": 20, "percent_of_modes": [0, 3, 14, 19, 5, 6, 9, 1, 13, 4, 10, 0, 0, 1, 4, 0, 9]}, "mean_frequency_cm-1": 144, "mean_frequency_by_element_cm-1": {"Zn": 135, "Ga": 163, "Al": 282, "Te": 107}, "debye_temperature_of_the_mean_frequency_K": 277, "widest_gap_cm-1": 52, "branch_groups": [{"branches": 12, "range_cm-1": [0, 147], "kinetic_energy_percent": {"Te": 80}}, {"branches": 3, "range_cm-1": [165, 186], "kinetic_energy_percent": {"Zn": 62, "Te": 37}}, {"branches": 3, "range_cm-1": [197, 226], "kinetic_energy_percent": {"Ga": 66, "Te": 31}}, {"branches": 1, "range_cm-1": [278, 298], "kinetic_energy_percent": {"Al": 87, "Te": 11}}, {"branches": 2, "range_cm-1": [317, 330], "kinetic_energy_percent": {"Al": 88, "Te": 11}}], "zero_point_energy_meV_per_atom": 26.8, "vibrational_free_energy_meV_per_atom": {"50 K": 26, "100 K": 20, "200 K": -5, "298 K": -41, "600 K": -194, "1000 K": -456}, "vibrational_entropy_J_per_K_mol_atoms": {"50 K": 6.6, "100 K": 16.3, "200 K": 30.3, "298 K": 39.5, "600 K": 56.4, "1000 K": 69.1}, "isochoric_heat_capacity_J_per_K_mol_atoms": {"50 K": 10.3, "100 K": 17.5, "200 K": 22.3, "298 K": 23.7, "600 K": 24.6, "1000 K": 24.8}, "isochoric_specific_heat_at_298_K_J_per_g_K": 0.246, "mean_on_site_force_constant_N_per_m": {"Zn": 82, "Ga": 127, "Al": 137, "Te": 114}, "rms_displacement_along_one_axis_at_298_K_Å": {"Zn": 0.123, "Ga": 0.11, "Al": 0.112, "Te": 0.108}, "rms_displacement_along_one_axis_at_0_K_Å": {"Zn": 0.05, "Ga": 0.045, "Al": 0.054, "Te": 0.041}, "rms_displacement_by_axis_at_298_K_Å": {"Zn": {"c": 0.126, "perpendicular to c": 0.121}, "Ga": {"c": 0.112, "perpendicular to c": 0.109}, "Al": {"c": 0.105, "perpendicular to c": 0.116}, "Te": {"c": 0.107, "perpendicular to c": 0.108}}}, "structure": {"cell": {"a": 5.988, "c": 11.8}, "sites": [["Zn", "2a", 0, 0, 0], ["Ga", "2b", 0, 0, 0.5], ["Al", "2c", 0, 0.5, 0.25], ["Te", "8g", 0.2336, 0.2634, 0.6335]], "relaxed_in": "r²SCAN+rVV10", "starting_structure": "a calculated one, made by putting other elements into a structure from the Materials Project or the Crystallography Open Database and relaxing it with the learned potential PET-OMat"}, "ground_state": {"method": "r²SCAN+rVV10", "program": "dft", "energy_above_hull_meV_per_atom": 1, "magnetic_order": "none"}, "notes_on_the_results": {"notes": ["The zone's boundary is listed only where a wave doubles the cell. The softest mode there has 73% of its kinetic energy on Te and 12% on Zn."]}, "run_times": {"this_property": ["r²SCAN+rVV10 single point, 13 runs (7 atoms, 128 k-points): 15 to 32 s each on 4 vCPUs (AMD EPYC), summing to 4.9 min.", "r²SCAN+rVV10 single point, 38 runs (14 atoms, 64 k-points): 15 to 31 s each on 16 vCPUs (AMD EPYC), summing to 12 min.", "r²SCAN DFPT permittivity and Born charges with their ground state (7 atoms, 75 k-points, 7×7×7 k-mesh for the density and further k-points of its own for the field's response): 31 s on 16 vCPUs (AMD EPYC).", "phonopy, phonon spectrum and thermal properties from given force constants (7 atoms): 3 s on 4 vCPUs (AMD EPYC).", "phonopy, phonon density of states from given force constants (7 atoms): 2 s on 4 vCPUs (AMD EPYC).", "phonopy, phonon dispersion from given force constants (7 atoms): 3 s on 4 vCPUs (AMD EPYC).", "Together these used 3.6 vCPU-hours."]}}